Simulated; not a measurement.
{"formula": "Ba3Si2As4", "space_group": "C2/c", "property": "point defect", "of": {"defect": "S on As's site", "site": ["As", "8f", 0.2394, 0.4276, 0.2545]}, "method": {"name": "DD-RSH-CAM supercell at one k-point, with the atoms held where r²SCAN+rVV10 left them after a search in PBEsol, and corrected for its size", "program": "VASP 6.6.1, with our DFT code for the band gap and the permittivities, and pydefect 0.10.1 for the correction", "known_error": "Seventeen donors' levels were 0.19 eV from measured ones on average, but the six deeper than 0.1 eV were 0.4 off and the worst 1.7."}, "notes": ["Charges from +1 to −1 were calculated, in a supercell of 54 atoms whose images lie 10.9 Å apart. There, at one mean-value k-point, away from Γ, VASP relaxed eleven defect structures with PBEsol, and then, with r²SCAN+rVV10, the best at each charge that the defect held. A relaxation stops, often at its first step in the second functional, once it is predicted to gain under 4 meV more in the first or 8 meV in the second, and that gain is counted. One that runs out of steps may have up to 50 meV left. The size correction (after Kumagai and Oba) uses a static permittivity of 16 to 21 by axis. Of two sites it is on the one that is lowest at a charge of +1, by 0.44 eV in PBEsol. Its other charges were started only there, and on another site its levels may differ.", "Only the nearest neighbours are listed, so longer bonds may be left out.", "A shallow level's depth isn't the hybrid's own, since the model takes its mass and permittivity from the study in r²SCAN."], "caution": "The crystal's structure or ground state is in some doubt; see the notes after the results.", "values": {"host_band_gap_eV": 1.42, "stable_charges": [1, 0], "transition_levels": [{"charges": "+1/0", "above_valence_band_eV": 1.41, "below_conduction_band_eV": 0.02, "kind": "shallow donor"}]}, "structure": {"cell": {"a": 9.566, "b": 17.481, "c": 7.718, "beta": 122.58}, "sites": [["Ba", "4e", 0, 0.0565, 0.25], ["Ba", "4e", 0, 0.5659, 0.25], ["Ba", "4e", 0, 0.8097, 0.25], ["Si", "8f", 0.148, 0.3186, 0.3435], ["As", "8f", 0.2394, 0.4276, 0.2545], ["As", "8f", 0.2455, 0.198, 0.2945]], "relaxed_in": "r²SCAN+rVV10", "starting_structure": "a measured one from the Crystallography Open Database"}, "ground_state": {"method": "r²SCAN+rVV10", "program": "our DFT code", "energy_above_hull_meV_per_atom": 0, "magnetic_order": "none"}, "notes_on_the_results": {"notes": ["VASP then ran DD-RSH-CAM on three of the defect's structures and on the perfect cell, with the atoms held. Those are the states that were stable in r²SCAN or might become so, and the hybrid hasn't tested any other charge. The valence-band top is the perfect cell's highest level, moved by r²SCAN's step from its k-point to the true top, and the gap of 1.4 eV is DD-RSH-CAM's by our DFT code. DD-RSH-CAM's share of exact exchange falls from 100% at short range to 12% at long range, which is the inverse of the crystal's electronic permittivity, and is half way between at 0.4 Å.", "As the Fermi level rises through the gap, the defect's charge goes from +1 to 0. (+1/0) is shallow: no deeper state of its electron was found, and a hydrogen-like model with a calculated band mass of 0.4 free-electron masses binds it by roughly 0.017 eV. No negative state was found to be stable in the gap (though the crossing (+1/−1) lies only 0.29 eV inside the conduction band).", "Counting from the valence-band top, the study from r²SCAN+rVV10's energies, in HSE06's gap of 1.3 eV, has (+1/0) shallow, about 0.017 eV from the conduction-band bottom by a hydrogen-like model.", "At a charge of +1, it has 1 Si at 2.23 Å, where As had 1 Si at 2.35 Å.", "In DD-RSH-CAM some of the charge is in a band at a charge of 0, so that state is left out.", "At a charge of −1 the extra electrons spread widely from each of the search's usual starting structures that settled in PBEsol, whose conduction band lies too low. So three distorted starting structures were relaxed again at a k-point where that band lies 0.11 eV higher. The lowest structure that kept those electrons localised was relaxed in r²SCAN+rVV10 at the usual k-point, and kept them there too.", "These further numbers aren't settled. A state at a charge of 0 isn't counted, since some of the charge is in a band. If it is counted, then by DD-RSH-CAM's own states, at +1, 0 and −1, (+1/0) lies 0.16 eV inside the conduction band. The energy of so spread an electron depends on the cell. At its one k-point, the perfect crystal's lowest empty level lies 0.47 eV above the conduction-band bottom, and the electron gains up to 0.18 eV by exchange with itself.", "The remaining notes are on the crystal's structure and ground state.", "At its size, the gap in r²SCAN+rVV10 is typically 20 to 40% too narrow, by our tests, and can be under half the real one."]}, "run_times": {"this_property": ["Our DFT code, r²SCAN DFPT permittivity and Born charges with their ground state (18 atoms, 48 k-points, further k-points of its own for the field's response): 7 s on one H100 GPU.", "Our DFT code, RPA@r²SCAN dielectric matrix at one q-point with its ground state (18 atoms, 1 k-point, 2,269 empty bands, 100 eV screening cutoff): 38 s on 16 vCPUs (AMD EPYC).", "Our DFT code, DD-RSH-CAM single point (18 atoms, 36 k-points): 5.0 min on 32 vCPUs (AMD EPYC).", "Our DFT code, DD-RSH-CAM's screened stand-in single point with band energies (18 atoms, 36 k-points, bands at 4 k-points): 3.6 min on 32 vCPUs (AMD EPYC).", "Our DFT code, r²SCAN single point (18 atoms, 3×3×3 k-mesh): 14 s on 4 vCPUs (AMD EPYC).", "Our DFT code, r²SCAN single point (18 atoms, 80 k-points): 10 s on 16 vCPUs (AMD EPYC).", "Our DFT code, r²SCAN single point with band energies, 4 runs (18 atoms, 3×3×3 k-mesh): from 8 s (bands at 15 k-points) to 19 s (bands at 71 k-points) on 16 vCPUs (AMD EPYC), summing to 46 s.", "Our DFT code, r²SCAN single point with band energies (18 atoms, 36 k-points, bands at 4 k-points): 11 s on 4 vCPUs (AMD EPYC 9R45).", "Our DFT code, HSE06 single point with band energies (18 atoms, 36 k-points, bands at 4 k-points): 2.5 min on 32 vCPUs (AMD EPYC).", "Our DFT code, r²SCAN DFPT Γ-point phonons, permittivity and Born charges with their ground state (18 atoms, 48 k-points, further k-points of its own for the field's response): 9 s on one H100 GPU.", "pydefect, finite-size charge corrections, 13 runs: 2 to 3 s each on 4 vCPUs (AMD EPYC), summing to 27 s.", "Its runs, timed or not, include those on the perfect crystal, and the semilocal search for the defect's structures."]}}